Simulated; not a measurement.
{"formula": "Sc11Mg9Co4", "space_group": "Cmmm", "property": "Bader charges", "method": {"name": "r²SCAN, with Bader's analysis of the density", "program": "our DFT code", "known_error": "In our tests on over 100 crystals, our DFT code's and VASP's mean charges of an element differed by 0.01 e in the median, and by about 0.3 e at most, in perchlorates, where our DFT code's match a calculation with all the electrons."}, "notes": ["Sites are numbered by element in the order of the structure's list, and are given only where an element's atoms differ by 0.05 e or more.", "A Bader charge is not an oxidation state: in a salt it's usually smaller, and in an alloy it also counts how the atoms share the space.", "Our own script averages the atoms' charges, and gives any maximum of the density on a bond between two like atoms of a non-metal or metalloid to those atoms.", "The remaining notes are on the crystal's structure and ground state.", "r²SCAN puts the magnetic metals Cr, Fe and Co too low in energy beside many of their compounds, so one that has been made can seem unstable, most of all where that element is among its competing phases.", "r²SCAN can give a metal moments that are too large, or that the real one lacks, and can choose the wrong order."], "caution": "Some of these results are doubtful; see the notes after them.", "values": {"mean_charges_e": null}, "structure": {"cell": {"a": 14.01, "b": 20.947, "c": 3.4}, "sites": [["Sc", "2a", 0, 0, 0], ["Sc", "4g", 0.3047, 0, 0], ["Sc", "4i", 0, 0.1533, 0], ["Sc", "4i", 0, 0.3624, 0], ["Sc", "8p", 0.2372, 0.3387, 0], ["Mg", "2c", 0.5, 0, 0.5], ["Mg", "8q", 0.1129, 0.2511, 0.5], ["Mg", "8q", 0.1455, 0.0735, 0.5], ["Co", "8q", 0.1348, 0.4068, 0.5]], "relaxed_in": "r²SCAN", "starting_structure": "a calculated one from the Alexandria database"}, "ground_state": {"method": "r²SCAN", "program": "our DFT code", "energy_above_hull_meV_per_atom": 61, "magnetic_order": "ferrimagnetic", "kind_of_order_is_decided_in_this_method": false}, "notes_on_the_results": {"notes": ["A run for this analysis departs from the ground state's: a moment differs by 0.37 μB. So one of the two isn't converged, or they are in different states. For that reason its figures, which follow, don't count as the crystal's values.", "Bader charges, in e, as each element's mean: Sc +1.13, Mg +0.09 and Co −2.85.", "The density has maxima away from the nuclei, whose 1.83 electrons per formula unit belong to no atom.", "Where an element's atoms differ, their charges by site are: Sc1 +0.78, Sc2 +1.36, Sc3 +0.86, Sc4 +1.37, Sc5 +1.12, Mg1 +1.40, Mg2 +0.01 and Mg3 −0.17.", "The atoms' regions have mean volumes, in Å³, of: Sc 15.5, Mg 19.6 and Co 34.0. They leave out 3% of the cell, where the density is under 0.001 electrons per bohr³ or belongs to no atom."]}, "run_times": {"this_property": ["Our DFT code, r²SCAN single point with Bader charges (24 atoms, 192 k-points, spin-polarised): 7.7 min on 16 vCPUs (Intel Xeon)."]}}